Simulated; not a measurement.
{"series": "infrared bands: on α-cristobalite SiO₂(101) with 4.9 single silanols per nm², at a grafted M–OH: HfCl₄ binds at O–H and loses Cl as HCl", "what_changes": "the hydroxide or amide that is grafted beneath", "about": "These values are gathered from the members' own records, and the series may have further members that aren't given here. A pair of members is compared in the methods that have both. The methods disagree on it if two put it in opposite orders, each by more than any stated margin, and it's otherwise too close to tell if one is within that margin. Signs are counted likewise. A percentage is null where the mean size is within the margin. Agreement between methods doesn't show that they're right.", "quantities": [{"quantity": "the harmonic wavenumber of the mean O–H stretch of OH on M, after the step, in cm⁻¹", "methods_and_checks": ["Plane-wave PAW DFT on slabs in VASP 6.6.1, with each method's force constants at its own minimum, for the atoms around the named group alone. In the quantity's name, M stands for an added group's central atom, A for one of the face's own atoms other than C, N, O or a chalcogen, and Hal for a halogen. A mean is over r²SCAN+rVV10's modes of that motion, by our code's assignment, whatever their phase or intensity, so neither it nor a highest mode need be where a member's band peaks. The other methods' modes are matched to those. Anharmonicity, which these values lack, lowers a stretch of H by about 4%, or more if it's hydrogen-bonded. Against 27 measured bands of groups on oxides and nitrides, mostly as powders or films, r²SCAN+rVV10's wavenumbers (with anharmonicity for stretches of H, and otherwise harmonic) are a median 1.5% off, or 27 cm⁻¹, with 11 too high. 25 are within 6%, and the worst is 9% off. Of 24 differences of 20 cm⁻¹ or more between like bands, 19 have the right sign, and their median error is 60%. 2 more measured bands couldn't be matched with a calculated one. 1 hadn't finished, and couldn't turn the verdict. That missed our marks, which were a median of 2.5%, nine in ten within 6%, four signs in five, and differences to 50%."], "members": [{"member": "Al(OH)₂", "note": "Here it's the mean O–H stretch of OH on Al. Its own record lists a doubt.", "r²SCAN+rVV10": 3885.0, "rev-vdW-DF2": 3760.0, "PBEsol": 3780.0}, {"member": "Ga(OH)₂", "note": "Here it's the mean O–H stretch of OH on Ga. Its own record lists a doubt.", "r²SCAN+rVV10": 3832.0, "rev-vdW-DF2": 3703.0, "PBEsol": 3734.0}, {"member": "Ge(OH)₃", "note": "Here it's the mean O–H stretch of OH on Ge.", "r²SCAN+rVV10": 3757.0, "rev-vdW-DF2": 3604.0, "PBEsol": 3646.0}, {"member": "Hf(OH)₃", "note": "Here it's the mean O–H stretch of OH on Hf. Its own record lists a doubt.", "r²SCAN+rVV10": 3860.0, "rev-vdW-DF2": 3736.0, "PBEsol": 3755.0}, {"member": "In(OH)₂", "note": "Here it's the mean O–H stretch of OH on In. Its own record lists a doubt.", "r²SCAN+rVV10": 3819.0, "rev-vdW-DF2": 3687.0, "PBEsol": 3717.0}, {"member": "La(OH)₂", "note": "Here it's the mean O–H stretch of OH on La. Its own record lists a doubt.", "r²SCAN+rVV10": 3858.0, "rev-vdW-DF2": 3732.0}, {"member": "Si(OH)₃", "note": "Here it's the mean O–H stretch of OH on Si.", "r²SCAN+rVV10": 3863.0, "rev-vdW-DF2": 3734.0, "PBEsol": 3759.0}, {"member": "Sn(OH)₃", "note": "Here it's the mean O–H stretch of OH on Sn. Its own record lists a doubt.", "r²SCAN+rVV10": 3798.0, "rev-vdW-DF2": 3660.0, "PBEsol": 3697.0}, {"member": "Ta(OH)₄", "note": "Here it's the mean O–H stretch of OH on Ta. Its own record lists a doubt.", "r²SCAN+rVV10": 3832.0, "rev-vdW-DF2": 3711.0, "PBEsol": 3734.0}, {"member": "Zr(OH)₃", "note": "Here it's the mean O–H stretch of OH on Zr. Its own record lists a doubt.", "r²SCAN+rVV10": 3845.0, "rev-vdW-DF2": 3720.0, "PBEsol": 3738.0}], "agreement": {"margin": 10.0, "all methods": {"on_each_member's_sign": {"agree": 10, "disagree": 0}, "on_each_pair's_order": {"agree": 39, "disagree": 0, "too_close_to_tell": 6}}, "rev-vdW-DF2 against r²SCAN+rVV10": {"on_each_member's_sign": {"agree": 10, "disagree": 0}, "on_each_pair's_order": {"agree": 40, "disagree": 0, "too_close_to_tell": 5}, "mean_difference": -130.0, "mean_absolute_difference_as_percent_of_the_mean_size": 3.4, "mean_absolute_difference_in_changes_between_members_as_percent_of_their_mean_size": 22.9}, "PBEsol against r²SCAN+rVV10": {"on_each_member's_sign": {"agree": 9, "disagree": 0}, "on_each_pair's_order": {"agree": 32, "disagree": 0, "too_close_to_tell": 4}, "mean_difference": -103.0, "mean_absolute_difference_as_percent_of_the_mean_size": 2.7, "mean_absolute_difference_in_changes_between_members_as_percent_of_their_mean_size": 11.2}}}, {"quantity": "the harmonic wavenumber of the mean O–H stretch of OH on A, after the step, in cm⁻¹", "methods_and_checks": ["Plane-wave PAW DFT on slabs in VASP 6.6.1, with each method's force constants at its own minimum, for the atoms around the named group alone. In the quantity's name, M stands for an added group's central atom, A for one of the face's own atoms other than C, N, O or a chalcogen, and Hal for a halogen. A mean is over r²SCAN+rVV10's modes of that motion, by our code's assignment, whatever their phase or intensity, so neither it nor a highest mode need be where a member's band peaks. The other methods' modes are matched to those. Anharmonicity, which these values lack, lowers a stretch of H by about 4%, or more if it's hydrogen-bonded. Against 27 measured bands of groups on oxides and nitrides, mostly as powders or films, r²SCAN+rVV10's wavenumbers (with anharmonicity for stretches of H, and otherwise harmonic) are a median 1.5% off, or 27 cm⁻¹, with 11 too high. 25 are within 6%, and the worst is 9% off. Of 24 differences of 20 cm⁻¹ or more between like bands, 19 have the right sign, and their median error is 60%. 2 more measured bands couldn't be matched with a calculated one. 1 hadn't finished, and couldn't turn the verdict. That missed our marks, which were a median of 2.5%, nine in ten within 6%, four signs in five, and differences to 50%."], "members": [{"member": "Al(OH)₂", "note": "Here it's the mean O–H stretch of OH on Si. Its own record lists a doubt.", "r²SCAN+rVV10": 3818.0, "rev-vdW-DF2": 3683.0, "PBEsol": 3658.0}, {"member": "Ge(OH)₃", "note": "Here it's the mean O–H stretch of OH on Si.", "r²SCAN+rVV10": 3823.0, "rev-vdW-DF2": 3681.0, "PBEsol": 3641.0}], "agreement": {"margin": 10.0, "all methods": {"on_each_member's_sign": {"agree": 2, "disagree": 0}, "on_each_pair's_order": {"agree": 0, "disagree": 0, "too_close_to_tell": 1}}, "rev-vdW-DF2 against r²SCAN+rVV10": {"on_each_member's_sign": {"agree": 2, "disagree": 0}, "on_each_pair's_order": {"agree": 0, "disagree": 0, "too_close_to_tell": 1}, "mean_difference": -138.0, "mean_absolute_difference_as_percent_of_the_mean_size": 3.6, "mean_absolute_difference_in_changes_between_members_as_percent_of_their_mean_size": null}, "PBEsol against r²SCAN+rVV10": {"on_each_member's_sign": {"agree": 2, "disagree": 0}, "on_each_pair's_order": {"agree": 0, "disagree": 0, "too_close_to_tell": 1}, "mean_difference": -171.0, "mean_absolute_difference_as_percent_of_the_mean_size": 4.5, "mean_absolute_difference_in_changes_between_members_as_percent_of_their_mean_size": null}}}, {"quantity": "the harmonic wavenumber of the mean O–H stretch of hydrogen-bonded OH on A and M, after the step, in cm⁻¹", "methods_and_checks": ["Plane-wave PAW DFT on slabs in VASP 6.6.1, with each method's force constants at its own minimum, for the atoms around the named group alone. In the quantity's name, M stands for an added group's central atom, A for one of the face's own atoms other than C, N, O or a chalcogen, and Hal for a halogen. A mean is over r²SCAN+rVV10's modes of that motion, by our code's assignment, whatever their phase or intensity, so neither it nor a highest mode need be where a member's band peaks. The other methods' modes are matched to those. Anharmonicity, which these values lack, lowers a stretch of H by about 4%, or more if it's hydrogen-bonded. Against 27 measured bands of groups on oxides and nitrides, mostly as powders or films, r²SCAN+rVV10's wavenumbers (with anharmonicity for stretches of H, and otherwise harmonic) are a median 1.5% off, or 27 cm⁻¹, with 11 too high. 25 are within 6%, and the worst is 9% off. Of 24 differences of 20 cm⁻¹ or more between like bands, 19 have the right sign, and their median error is 60%. 2 more measured bands couldn't be matched with a calculated one. 1 hadn't finished, and couldn't turn the verdict. That missed our marks, which were a median of 2.5%, nine in ten within 6%, four signs in five, and differences to 50%."], "members": [{"member": "Al(OH)₂", "note": "Here it's the mean O–H stretch of hydrogen-bonded OH on Al and Si. Its own record lists a doubt.", "r²SCAN+rVV10": 3128.0, "rev-vdW-DF2": 2975.0, "PBEsol": 2865.0}, {"member": "Ge(OH)₃", "note": "Here it's the mean O–H stretch of hydrogen-bonded OH on Hf and Si.", "r²SCAN+rVV10": 3392.0, "rev-vdW-DF2": 3163.0, "PBEsol": 3016.0}, {"member": "In(OH)₂", "note": "Here it's the mean O–H stretch of hydrogen-bonded OH on In and Si. Its own record lists a doubt.", "r²SCAN+rVV10": 3259.0, "rev-vdW-DF2": 3095.0, "PBEsol": 2955.0}, {"member": "La(OH)₂", "note": "Here it's the mean O–H stretch of hydrogen-bonded OH on La and Si. Its own record lists a doubt.", "r²SCAN+rVV10": 3111.0, "rev-vdW-DF2": 2980.0}], "agreement": {"margin": 10.0, "all methods": {"on_each_member's_sign": {"agree": 4, "disagree": 0}, "on_each_pair's_order": {"agree": 5, "disagree": 0, "too_close_to_tell": 1}}, "rev-vdW-DF2 against r²SCAN+rVV10": {"on_each_member's_sign": {"agree": 4, "disagree": 0}, "on_each_pair's_order": {"agree": 5, "disagree": 0, "too_close_to_tell": 1}, "mean_difference": -169.0, "mean_absolute_difference_as_percent_of_the_mean_size": 5.3, "mean_absolute_difference_in_changes_between_members_as_percent_of_their_mean_size": 31.3}, "PBEsol against r²SCAN+rVV10": {"on_each_member's_sign": {"agree": 3, "disagree": 0}, "on_each_pair's_order": {"agree": 3, "disagree": 0}, "mean_difference": -314.0, "mean_absolute_difference_as_percent_of_the_mean_size": 9.6, "mean_absolute_difference_in_changes_between_members_as_percent_of_their_mean_size": 42.8}}}, {"quantity": "the harmonic wavenumber of the highest heavy-atom stretch of O on two M, after the step, in cm⁻¹", "methods_and_checks": ["Plane-wave PAW DFT on slabs in VASP 6.6.1, with each method's force constants at its own minimum, for the atoms around the named group alone. In the quantity's name, M stands for an added group's central atom, A for one of the face's own atoms other than C, N, O or a chalcogen, and Hal for a halogen. A mean is over r²SCAN+rVV10's modes of that motion, by our code's assignment, whatever their phase or intensity, so neither it nor a highest mode need be where a member's band peaks. The other methods' modes are matched to those. Anharmonicity, which these values lack, lowers a stretch of H by about 4%, or more if it's hydrogen-bonded. Against 27 measured bands of groups on oxides and nitrides, mostly as powders or films, r²SCAN+rVV10's wavenumbers (with anharmonicity for stretches of H, and otherwise harmonic) are a median 1.5% off, or 27 cm⁻¹, with 11 too high. 25 are within 6%, and the worst is 9% off. Of 24 differences of 20 cm⁻¹ or more between like bands, 19 have the right sign, and their median error is 60%. 2 more measured bands couldn't be matched with a calculated one. 1 hadn't finished, and couldn't turn the verdict. That missed our marks, which were a median of 2.5%, nine in ten within 6%, four signs in five, and differences to 50%."], "members": [{"member": "Al(OH)₂", "note": "Here it's the highest heavy-atom stretch of O on Al and Hf. Its own record lists a doubt.", "r²SCAN+rVV10": 951.0, "rev-vdW-DF2": 921.0, "PBEsol": 926.0}, {"member": "Ga(OH)₂", "note": "Here it's the highest heavy-atom stretch of O on Ga and Hf. Its own record lists a doubt.", "r²SCAN+rVV10": 928.0, "rev-vdW-DF2": 900.0, "PBEsol": 915.0}, {"member": "Ge(OH)₃", "note": "Here it's the highest heavy-atom stretch of O on Ge and Hf.", "r²SCAN+rVV10": 854.0, "rev-vdW-DF2": 812.0, "PBEsol": 832.0}, {"member": "Mg(OH)", "note": "Here it's the highest heavy-atom stretch of O on Hf and Mg. Its own record lists a doubt.", "r²SCAN+rVV10": 927.0, "rev-vdW-DF2": 902.0, "PBEsol": 916.0}, {"member": "Si(OH)₃", "note": "Here it's the highest heavy-atom stretch of O on Hf and Si.", "r²SCAN+rVV10": 1028.0, "rev-vdW-DF2": 1005.0}, {"member": "Y(OH)₂", "note": "Here it's the highest heavy-atom stretch of O on Hf and Y. Its own record lists a doubt.", "r²SCAN+rVV10": 829.0, "rev-vdW-DF2": 810.0, "PBEsol": 838.0}, {"member": "Zn(OH)", "note": "Here it's the highest heavy-atom stretch of O on Hf and Zn. Its own record lists a doubt.", "r²SCAN+rVV10": 939.0, "rev-vdW-DF2": 914.0, "PBEsol": 918.0}], "agreement": {"margin": 10.0, "all methods": {"on_each_member's_sign": {"agree": 7, "disagree": 0}, "on_each_pair's_order": {"agree": 15, "disagree": 0, "too_close_to_tell": 6}}, "rev-vdW-DF2 against r²SCAN+rVV10": {"on_each_member's_sign": {"agree": 7, "disagree": 0}, "on_each_pair's_order": {"agree": 18, "disagree": 0, "too_close_to_tell": 3}, "mean_difference": -27.4, "mean_absolute_difference_as_percent_of_the_mean_size": 3.0, "mean_absolute_difference_in_changes_between_members_as_percent_of_their_mean_size": 10.7}, "PBEsol against r²SCAN+rVV10": {"on_each_member's_sign": {"agree": 6, "disagree": 0}, "on_each_pair's_order": {"agree": 9, "disagree": 0, "too_close_to_tell": 6}, "mean_difference": -13.8, "mean_absolute_difference_as_percent_of_the_mean_size": 1.9, "mean_absolute_difference_in_changes_between_members_as_percent_of_their_mean_size": 24.4}}}, {"quantity": "the harmonic wavenumber of the highest heavy-atom stretch of OH on M, after the step, in cm⁻¹", "methods_and_checks": ["Plane-wave PAW DFT on slabs in VASP 6.6.1, with each method's force constants at its own minimum, for the atoms around the named group alone. In the quantity's name, M stands for an added group's central atom, A for one of the face's own atoms other than C, N, O or a chalcogen, and Hal for a halogen. A mean is over r²SCAN+rVV10's modes of that motion, by our code's assignment, whatever their phase or intensity, so neither it nor a highest mode need be where a member's band peaks. The other methods' modes are matched to those. Anharmonicity, which these values lack, lowers a stretch of H by about 4%, or more if it's hydrogen-bonded. Against 27 measured bands of groups on oxides and nitrides, mostly as powders or films, r²SCAN+rVV10's wavenumbers (with anharmonicity for stretches of H, and otherwise harmonic) are a median 1.5% off, or 27 cm⁻¹, with 11 too high. 25 are within 6%, and the worst is 9% off. Of 24 differences of 20 cm⁻¹ or more between like bands, 19 have the right sign, and their median error is 60%. 2 more measured bands couldn't be matched with a calculated one. 1 hadn't finished, and couldn't turn the verdict. That missed our marks, which were a median of 2.5%, nine in ten within 6%, four signs in five, and differences to 50%."], "members": [{"member": "Al(OH)₂", "note": "Here it's the highest heavy-atom stretch of OH on Al. Its own record lists a doubt.", "r²SCAN+rVV10": 821.0, "rev-vdW-DF2": 796.0, "PBEsol": 798.0}, {"member": "Ga(OH)₂", "note": "Here it's the highest heavy-atom stretch of OH on Ga. Its own record lists a doubt.", "r²SCAN+rVV10": 673.0, "rev-vdW-DF2": 643.0, "PBEsol": 649.0}, {"member": "Ge(OH)₃", "note": "Here it's the highest heavy-atom stretch of OH on Ge.", "r²SCAN+rVV10": 780.0, "rev-vdW-DF2": 777.0}, {"member": "Hf(OH)₃", "note": "Here it's the highest heavy-atom stretch of OH on Hf. Its own record lists a doubt.", "r²SCAN+rVV10": 643.0, "rev-vdW-DF2": 624.0, "PBEsol": 634.0}, {"member": "In(OH)₂", "note": "Here it's the highest heavy-atom stretch of OH on In. Its own record lists a doubt.", "r²SCAN+rVV10": 574.0, "rev-vdW-DF2": 546.0, "PBEsol": 553.0}, {"member": "La(OH)₂", "note": "Here it's the highest heavy-atom stretch of OH on La. Its own record lists a doubt.", "r²SCAN+rVV10": 484.0, "rev-vdW-DF2": 472.0}, {"member": "Si(OH)₃", "note": "Here it's the highest heavy-atom stretch of OH on Si.", "r²SCAN+rVV10": 981.0, "rev-vdW-DF2": 948.0, "PBEsol": 965.0}], "agreement": {"margin": 10.0, "all methods": {"on_each_member's_sign": {"agree": 7, "disagree": 0}, "on_each_pair's_order": {"agree": 21, "disagree": 0}}, "rev-vdW-DF2 against r²SCAN+rVV10": {"on_each_member's_sign": {"agree": 7, "disagree": 0}, "on_each_pair's_order": {"agree": 21, "disagree": 0}, "mean_difference": -21.4, "mean_absolute_difference_as_percent_of_the_mean_size": 3.0, "mean_absolute_difference_in_changes_between_members_as_percent_of_their_mean_size": 6.4}, "PBEsol against r²SCAN+rVV10": {"on_each_member's_sign": {"agree": 5, "disagree": 0}, "on_each_pair's_order": {"agree": 10, "disagree": 0}, "mean_difference": -18.6, "mean_absolute_difference_as_percent_of_the_mean_size": 2.5, "mean_absolute_difference_in_changes_between_members_as_percent_of_their_mean_size": 3.7}}}, {"quantity": "the harmonic wavenumber of the highest heavy-atom stretch of Hal on M, after the step, in cm⁻¹", "methods_and_checks": ["Plane-wave PAW DFT on slabs in VASP 6.6.1, with each method's force constants at its own minimum, for the atoms around the named group alone. In the quantity's name, M stands for an added group's central atom, A for one of the face's own atoms other than C, N, O or a chalcogen, and Hal for a halogen. A mean is over r²SCAN+rVV10's modes of that motion, by our code's assignment, whatever their phase or intensity, so neither it nor a highest mode need be where a member's band peaks. The other methods' modes are matched to those. Anharmonicity, which these values lack, lowers a stretch of H by about 4%, or more if it's hydrogen-bonded. Against 27 measured bands of groups on oxides and nitrides, mostly as powders or films, r²SCAN+rVV10's wavenumbers (with anharmonicity for stretches of H, and otherwise harmonic) are a median 1.5% off, or 27 cm⁻¹, with 11 too high. 25 are within 6%, and the worst is 9% off. Of 24 differences of 20 cm⁻¹ or more between like bands, 19 have the right sign, and their median error is 60%. 2 more measured bands couldn't be matched with a calculated one. 1 hadn't finished, and couldn't turn the verdict. That missed our marks, which were a median of 2.5%, nine in ten within 6%, four signs in five, and differences to 50%."], "members": [{"member": "Al(OH)₂", "note": "Here it's the highest heavy-atom stretch of Cl on Hf. Its own record lists a doubt.", "r²SCAN+rVV10": 384.0, "rev-vdW-DF2": 373.0, "PBEsol": 379.0}, {"member": "Ge(OH)₃", "note": "Here it's the highest heavy-atom stretch of Cl on Hf.", "r²SCAN+rVV10": 397.0, "rev-vdW-DF2": 387.0, "PBEsol": 393.0}, {"member": "La(OH)₂", "note": "Here it's the highest heavy-atom stretch of Cl on Hf. Its own record lists a doubt.", "r²SCAN+rVV10": 359.0, "rev-vdW-DF2": 351.0}, {"member": "Mg(OH)", "note": "Here it's the highest heavy-atom stretch of Cl on Hf. Its own record lists a doubt.", "r²SCAN+rVV10": 385.0, "rev-vdW-DF2": 375.0, "PBEsol": 383.0}, {"member": "Si(OH)₃", "note": "Here it's the highest heavy-atom stretch of Cl on Hf.", "r²SCAN+rVV10": 376.0, "rev-vdW-DF2": 366.0, "PBEsol": 374.0}, {"member": "Sn(OH)₃", "note": "Here it's the highest heavy-atom stretch of Cl on Hf. Its own record lists a doubt.", "r²SCAN+rVV10": 393.0, "rev-vdW-DF2": 380.0, "PBEsol": 388.0}, {"member": "Ta(OH)₄", "note": "Here it's the highest heavy-atom stretch of Cl on Hf. Its own record lists a doubt.", "r²SCAN+rVV10": 383.0, "rev-vdW-DF2": 374.0, "PBEsol": 383.0}], "agreement": {"margin": 10.0, "all methods": {"on_each_member's_sign": {"agree": 7, "disagree": 0}, "on_each_pair's_order": {"agree": 9, "disagree": 0, "too_close_to_tell": 12}}, "rev-vdW-DF2 against r²SCAN+rVV10": {"on_each_member's_sign": {"agree": 7, "disagree": 0}, "on_each_pair's_order": {"agree": 11, "disagree": 0, "too_close_to_tell": 10}, "mean_difference": -10.1, "mean_absolute_difference_as_percent_of_the_mean_size": 2.7, "mean_absolute_difference_in_changes_between_members_as_percent_of_their_mean_size": 12.7}, "PBEsol against r²SCAN+rVV10": {"on_each_member's_sign": {"agree": 6, "disagree": 0}, "on_each_pair's_order": {"agree": 3, "disagree": 0, "too_close_to_tell": 12}, "mean_difference": -3.0, "mean_absolute_difference_as_percent_of_the_mean_size": 0.8, "mean_absolute_difference_in_changes_between_members_as_percent_of_their_mean_size": null}}}, {"quantity": "the harmonic wavenumber of the mean O–H stretch of OH on two M, after the step, in cm⁻¹", "methods_and_checks": ["Plane-wave PAW DFT on slabs in VASP 6.6.1, with each method's force constants at its own minimum, for the atoms around the named group alone. In the quantity's name, M stands for an added group's central atom, A for one of the face's own atoms other than C, N, O or a chalcogen, and Hal for a halogen. A mean is over r²SCAN+rVV10's modes of that motion, by our code's assignment, whatever their phase or intensity, so neither it nor a highest mode need be where a member's band peaks. The other methods' modes are matched to those. Anharmonicity, which these values lack, lowers a stretch of H by about 4%, or more if it's hydrogen-bonded. Against 27 measured bands of groups on oxides and nitrides, mostly as powders or films, r²SCAN+rVV10's wavenumbers (with anharmonicity for stretches of H, and otherwise harmonic) are a median 1.5% off, or 27 cm⁻¹, with 11 too high. 25 are within 6%, and the worst is 9% off. Of 24 differences of 20 cm⁻¹ or more between like bands, 19 have the right sign, and their median error is 60%. 2 more measured bands couldn't be matched with a calculated one. 1 hadn't finished, and couldn't turn the verdict. That missed our marks, which were a median of 2.5%, nine in ten within 6%, four signs in five, and differences to 50%."], "members": [{"member": "B(OH)₂", "note": "Here it's the mean O–H stretch of OH on B and Hf.", "r²SCAN+rVV10": 3766.0, "rev-vdW-DF2": 3629.0, "PBEsol": 3657.0}, {"member": "Hf(OH)₃", "note": "Here it's the mean O–H stretch of OH on two Hf. Its own record lists a doubt.", "r²SCAN+rVV10": 3797.0, "rev-vdW-DF2": 3669.0, "PBEsol": 3687.0}, {"member": "Sn(OH)₃", "note": "Here it's the mean O–H stretch of OH on Hf and Sn. Its own record lists a doubt.", "r²SCAN+rVV10": 3786.0, "rev-vdW-DF2": 3653.0, "PBEsol": 3674.0}, {"member": "Ta(OH)₄", "note": "Here it's the mean O–H stretch of OH on Hf and Ta. Its own record lists a doubt.", "r²SCAN+rVV10": 3810.0, "rev-vdW-DF2": 3680.0, "PBEsol": 3697.0}, {"member": "Zr(OH)₃", "note": "Here it's the mean O–H stretch of OH on Hf and Zr. Its own record lists a doubt.", "r²SCAN+rVV10": 3796.0, "rev-vdW-DF2": 3665.0, "PBEsol": 3686.0}], "agreement": {"margin": 10.0, "all methods": {"on_each_member's_sign": {"agree": 5, "disagree": 0}, "on_each_pair's_order": {"agree": 7, "disagree": 0, "too_close_to_tell": 3}}, "rev-vdW-DF2 against r²SCAN+rVV10": {"on_each_member's_sign": {"agree": 5, "disagree": 0}, "on_each_pair's_order": {"agree": 8, "disagree": 0, "too_close_to_tell": 2}, "mean_difference": -132.0, "mean_absolute_difference_as_percent_of_the_mean_size": 3.5, "mean_absolute_difference_in_changes_between_members_as_percent_of_their_mean_size": 21.2}, "PBEsol against r²SCAN+rVV10": {"on_each_member's_sign": {"agree": 5, "disagree": 0}, "on_each_pair's_order": {"agree": 7, "disagree": 0, "too_close_to_tell": 3}, "mean_difference": -111.0, "mean_absolute_difference_as_percent_of_the_mean_size": 2.9, "mean_absolute_difference_in_changes_between_members_as_percent_of_their_mean_size": 10.1}}}, {"quantity": "the harmonic wavenumber of the mean O–H stretch of weakly hydrogen-bonded OH on A and M, after the step, in cm⁻¹", "methods_and_checks": ["Plane-wave PAW DFT on slabs in VASP 6.6.1, with each method's force constants at its own minimum, for the atoms around the named group alone. In the quantity's name, M stands for an added group's central atom, A for one of the face's own atoms other than C, N, O or a chalcogen, and Hal for a halogen. A mean is over r²SCAN+rVV10's modes of that motion, by our code's assignment, whatever their phase or intensity, so neither it nor a highest mode need be where a member's band peaks. The other methods' modes are matched to those. Anharmonicity, which these values lack, lowers a stretch of H by about 4%, or more if it's hydrogen-bonded. Against 27 measured bands of groups on oxides and nitrides, mostly as powders or films, r²SCAN+rVV10's wavenumbers (with anharmonicity for stretches of H, and otherwise harmonic) are a median 1.5% off, or 27 cm⁻¹, with 11 too high. 25 are within 6%, and the worst is 9% off. Of 24 differences of 20 cm⁻¹ or more between like bands, 19 have the right sign, and their median error is 60%. 2 more measured bands couldn't be matched with a calculated one. 1 hadn't finished, and couldn't turn the verdict. That missed our marks, which were a median of 2.5%, nine in ten within 6%, four signs in five, and differences to 50%."], "members": [{"member": "B(OH)₂", "note": "Here it's the mean O–H stretch of weakly hydrogen-bonded OH on Hf and Si.", "r²SCAN+rVV10": 3598.0, "rev-vdW-DF2": 3458.0, "PBEsol": 3392.0}, {"member": "Hf(OH)₃", "note": "Here it's the mean O–H stretch of weakly hydrogen-bonded OH on Hf and Si. Its own record lists a doubt.", "r²SCAN+rVV10": 3543.0, "rev-vdW-DF2": 3408.0, "PBEsol": 3433.0}, {"member": "Mg(OH)", "note": "Here it's the mean O–H stretch of weakly hydrogen-bonded OH on Mg and Si. Its own record lists a doubt.", "r²SCAN+rVV10": 3589.0, "rev-vdW-DF2": 3427.0, "PBEsol": 3287.0}, {"member": "Si(OH)₃", "note": "Here it's the mean O–H stretch of weakly hydrogen-bonded OH on Hf and Si.", "r²SCAN+rVV10": 3581.0, "rev-vdW-DF2": 3453.0, "PBEsol": 3437.0}, {"member": "Sn(OH)₃", "note": "Here it's the mean O–H stretch of weakly hydrogen-bonded OH on Si and Sn. Its own record lists a doubt.", "r²SCAN+rVV10": 3501.0, "rev-vdW-DF2": 3357.0, "PBEsol": 3322.0}, {"member": "Ta(OH)₄", "note": "Here it's the mean O–H stretch of weakly hydrogen-bonded OH on Hf and Si. Its own record lists a doubt.", "r²SCAN+rVV10": 3568.0, "rev-vdW-DF2": 3409.0, "PBEsol": 3301.0}, {"member": "Y(OH)₂", "note": "Here it's the mean O–H stretch of weakly hydrogen-bonded OH on Si and Y. Its own record lists a doubt.", "r²SCAN+rVV10": 3631.0, "rev-vdW-DF2": 3474.0, "PBEsol": 3338.0}, {"member": "Zr(OH)₃", "note": "Here it's the mean O–H stretch of weakly hydrogen-bonded OH on Si and Zr. Its own record lists a doubt.", "r²SCAN+rVV10": 3562.0, "rev-vdW-DF2": 3433.0, "PBEsol": 3456.0}], "agreement": {"margin": 10.0, "all methods": {"on_each_member's_sign": {"agree": 8, "disagree": 0}, "on_each_pair's_order": {"agree": 10, "disagree": 14, "too_close_to_tell": 4}}, "rev-vdW-DF2 against r²SCAN+rVV10": {"on_each_member's_sign": {"agree": 8, "disagree": 0}, "on_each_pair's_order": {"agree": 22, "disagree": 0, "too_close_to_tell": 6}, "mean_difference": -144.0, "mean_absolute_difference_as_percent_of_the_mean_size": 4.0, "mean_absolute_difference_in_changes_between_members_as_percent_of_their_mean_size": 35.8}, "PBEsol against r²SCAN+rVV10": {"on_each_member's_sign": {"agree": 8, "disagree": 0}, "on_each_pair's_order": {"agree": 10, "disagree": 14, "too_close_to_tell": 4}, "mean_difference": -201.0, "mean_absolute_difference_as_percent_of_the_mean_size": 5.6, "mean_absolute_difference_in_changes_between_members_as_percent_of_their_mean_size": 209.8}}}, {"quantity": "the harmonic wavenumber of the highest heavy-atom stretch of OH on A and M, after the step, in cm⁻¹", "methods_and_checks": ["Plane-wave PAW DFT on slabs in VASP 6.6.1, with each method's force constants at its own minimum, for the atoms around the named group alone. In the quantity's name, M stands for an added group's central atom, A for one of the face's own atoms other than C, N, O or a chalcogen, and Hal for a halogen. A mean is over r²SCAN+rVV10's modes of that motion, by our code's assignment, whatever their phase or intensity, so neither it nor a highest mode need be where a member's band peaks. The other methods' modes are matched to those. Anharmonicity, which these values lack, lowers a stretch of H by about 4%, or more if it's hydrogen-bonded. Against 27 measured bands of groups on oxides and nitrides, mostly as powders or films, r²SCAN+rVV10's wavenumbers (with anharmonicity for stretches of H, and otherwise harmonic) are a median 1.5% off, or 27 cm⁻¹, with 11 too high. 25 are within 6%, and the worst is 9% off. Of 24 differences of 20 cm⁻¹ or more between like bands, 19 have the right sign, and their median error is 60%. 2 more measured bands couldn't be matched with a calculated one. 1 hadn't finished, and couldn't turn the verdict. That missed our marks, which were a median of 2.5%, nine in ten within 6%, four signs in five, and differences to 50%."], "members": [{"member": "B(OH)₂", "note": "Here it's the highest heavy-atom stretch of OH on Hf and Si.", "r²SCAN+rVV10": 879.0, "rev-vdW-DF2": 861.0, "PBEsol": 865.0}, {"member": "Ge(OH)₃", "note": "Here it's the highest heavy-atom stretch of OH on Hf and Si.", "r²SCAN+rVV10": 795.0, "rev-vdW-DF2": 764.0, "PBEsol": 781.0}, {"member": "In(OH)₂", "note": "Here it mixes the heavy-atom stretch of OH on In and Si (91%) and the heavy-atom stretch of OH on Hf and Si (9%). Its own record lists a doubt.", "r²SCAN+rVV10": 847.0, "rev-vdW-DF2": 819.0, "PBEsol": 834.0}, {"member": "La(OH)₂", "note": "Here it's the highest heavy-atom stretch of OH on La and Si. Its own record lists a doubt.", "r²SCAN+rVV10": 946.0, "rev-vdW-DF2": 920.0}, {"member": "Si(OH)₃", "note": "Here it's the highest heavy-atom stretch of OH on Hf and Si.", "r²SCAN+rVV10": 837.0, "rev-vdW-DF2": 807.0, "PBEsol": 814.0}, {"member": "Ta(OH)₄", "note": "Here it's the highest heavy-atom stretch of OH on Hf and Si. Its own record lists a doubt.", "r²SCAN+rVV10": 853.0, "rev-vdW-DF2": 830.0, "PBEsol": 857.0}], "agreement": {"margin": 10.0, "all methods": {"on_each_member's_sign": {"agree": 6, "disagree": 0}, "on_each_pair's_order": {"agree": 12, "disagree": 0, "too_close_to_tell": 3}}, "rev-vdW-DF2 against r²SCAN+rVV10": {"on_each_member's_sign": {"agree": 6, "disagree": 0}, "on_each_pair's_order": {"agree": 13, "disagree": 0, "too_close_to_tell": 2}, "mean_difference": -26.0, "mean_absolute_difference_as_percent_of_the_mean_size": 3.0, "mean_absolute_difference_in_changes_between_members_as_percent_of_their_mean_size": 9.9}, "PBEsol against r²SCAN+rVV10": {"on_each_member's_sign": {"agree": 5, "disagree": 0}, "on_each_pair's_order": {"agree": 7, "disagree": 0, "too_close_to_tell": 3}, "mean_difference": -12.0, "mean_absolute_difference_as_percent_of_the_mean_size": 1.6, "mean_absolute_difference_in_changes_between_members_as_percent_of_their_mean_size": 29.9}}}, {"quantity": "the harmonic wavenumber of the mean O–H stretch of OH on A and M, after the step, in cm⁻¹", "methods_and_checks": ["Plane-wave PAW DFT on slabs in VASP 6.6.1, with each method's force constants at its own minimum, for the atoms around the named group alone. In the quantity's name, M stands for an added group's central atom, A for one of the face's own atoms other than C, N, O or a chalcogen, and Hal for a halogen. A mean is over r²SCAN+rVV10's modes of that motion, by our code's assignment, whatever their phase or intensity, so neither it nor a highest mode need be where a member's band peaks. The other methods' modes are matched to those. Anharmonicity, which these values lack, lowers a stretch of H by about 4%, or more if it's hydrogen-bonded. Against 27 measured bands of groups on oxides and nitrides, mostly as powders or films, r²SCAN+rVV10's wavenumbers (with anharmonicity for stretches of H, and otherwise harmonic) are a median 1.5% off, or 27 cm⁻¹, with 11 too high. 25 are within 6%, and the worst is 9% off. Of 24 differences of 20 cm⁻¹ or more between like bands, 19 have the right sign, and their median error is 60%. 2 more measured bands couldn't be matched with a calculated one. 1 hadn't finished, and couldn't turn the verdict. That missed our marks, which were a median of 2.5%, nine in ten within 6%, four signs in five, and differences to 50%."], "members": [{"member": "Ga(OH)₂", "note": "Here it's the mean O–H stretch of OH on Ga and Si. Its own record lists a doubt.", "r²SCAN+rVV10": 3724.0, "rev-vdW-DF2": 3604.0, "PBEsol": 3605.0}, {"member": "Mg(OH)", "note": "Here it's the mean O–H stretch of OH on Mg and Si. Its own record lists a doubt.", "r²SCAN+rVV10": 3740.0, "rev-vdW-DF2": 3598.0, "PBEsol": 3602.0}], "agreement": {"margin": 10.0, "all methods": {"on_each_member's_sign": {"agree": 2, "disagree": 0}, "on_each_pair's_order": {"agree": 0, "disagree": 0, "too_close_to_tell": 1}}, "rev-vdW-DF2 against r²SCAN+rVV10": {"on_each_member's_sign": {"agree": 2, "disagree": 0}, "on_each_pair's_order": {"agree": 0, "disagree": 0, "too_close_to_tell": 1}, "mean_difference": -131.0, "mean_absolute_difference_as_percent_of_the_mean_size": 3.5, "mean_absolute_difference_in_changes_between_members_as_percent_of_their_mean_size": 137.5}, "PBEsol against r²SCAN+rVV10": {"on_each_member's_sign": {"agree": 2, "disagree": 0}, "on_each_pair's_order": {"agree": 0, "disagree": 0, "too_close_to_tell": 1}, "mean_difference": -128.0, "mean_absolute_difference_as_percent_of_the_mean_size": 3.4, "mean_absolute_difference_in_changes_between_members_as_percent_of_their_mean_size": 118.8}}}, {"quantity": "the harmonic wavenumber of the mean O–H stretch of hydrogen-bonded OH on A, after the step, in cm⁻¹", "methods_and_checks": ["Plane-wave PAW DFT on slabs in VASP 6.6.1, with each method's force constants at its own minimum, for the atoms around the named group alone. In the quantity's name, M stands for an added group's central atom, A for one of the face's own atoms other than C, N, O or a chalcogen, and Hal for a halogen. A mean is over r²SCAN+rVV10's modes of that motion, by our code's assignment, whatever their phase or intensity, so neither it nor a highest mode need be where a member's band peaks. The other methods' modes are matched to those. Anharmonicity, which these values lack, lowers a stretch of H by about 4%, or more if it's hydrogen-bonded. Against 27 measured bands of groups on oxides and nitrides, mostly as powders or films, r²SCAN+rVV10's wavenumbers (with anharmonicity for stretches of H, and otherwise harmonic) are a median 1.5% off, or 27 cm⁻¹, with 11 too high. 25 are within 6%, and the worst is 9% off. Of 24 differences of 20 cm⁻¹ or more between like bands, 19 have the right sign, and their median error is 60%. 2 more measured bands couldn't be matched with a calculated one. 1 hadn't finished, and couldn't turn the verdict. That missed our marks, which were a median of 2.5%, nine in ten within 6%, four signs in five, and differences to 50%."], "members": [{"member": "Ge(OH)₃", "note": "Here it's the mean O–H stretch of hydrogen-bonded OH on Si.", "r²SCAN+rVV10": 3519.0, "rev-vdW-DF2": 3337.0, "PBEsol": 3240.0}, {"member": "Si(OH)₃", "note": "Here it's the mean O–H stretch of hydrogen-bonded OH on Si.", "r²SCAN+rVV10": 3564.0, "rev-vdW-DF2": 3410.0, "PBEsol": 3244.0}, {"member": "Ta(OH)₄", "note": "Here it's the mean O–H stretch of hydrogen-bonded OH on Si. Its own record lists a doubt.", "r²SCAN+rVV10": 3489.0, "rev-vdW-DF2": 3346.0, "PBEsol": 3256.0}], "agreement": {"margin": 10.0, "all methods": {"on_each_member's_sign": {"agree": 3, "disagree": 0}, "on_each_pair's_order": {"agree": 0, "disagree": 2, "too_close_to_tell": 1}}, "rev-vdW-DF2 against r²SCAN+rVV10": {"on_each_member's_sign": {"agree": 3, "disagree": 0}, "on_each_pair's_order": {"agree": 2, "disagree": 0, "too_close_to_tell": 1}, "mean_difference": -160.0, "mean_absolute_difference_as_percent_of_the_mean_size": 4.5, "mean_absolute_difference_in_changes_between_members_as_percent_of_their_mean_size": 52.0}, "PBEsol against r²SCAN+rVV10": {"on_each_member's_sign": {"agree": 3, "disagree": 0}, "on_each_pair's_order": {"agree": 0, "disagree": 2, "too_close_to_tell": 1}, "mean_difference": -277.0, "mean_absolute_difference_as_percent_of_the_mean_size": 7.9, "mean_absolute_difference_in_changes_between_members_as_percent_of_their_mean_size": 116.0}}}, {"quantity": "the harmonic wavenumber of the mean O–H stretch of hydrogen-bonded OH on M, after the step, in cm⁻¹", "methods_and_checks": ["Plane-wave PAW DFT on slabs in VASP 6.6.1, with each method's force constants at its own minimum, for the atoms around the named group alone. In the quantity's name, M stands for an added group's central atom, A for one of the face's own atoms other than C, N, O or a chalcogen, and Hal for a halogen. A mean is over r²SCAN+rVV10's modes of that motion, by our code's assignment, whatever their phase or intensity, so neither it nor a highest mode need be where a member's band peaks. The other methods' modes are matched to those. Anharmonicity, which these values lack, lowers a stretch of H by about 4%, or more if it's hydrogen-bonded. Against 27 measured bands of groups on oxides and nitrides, mostly as powders or films, r²SCAN+rVV10's wavenumbers (with anharmonicity for stretches of H, and otherwise harmonic) are a median 1.5% off, or 27 cm⁻¹, with 11 too high. 25 are within 6%, and the worst is 9% off. Of 24 differences of 20 cm⁻¹ or more between like bands, 19 have the right sign, and their median error is 60%. 2 more measured bands couldn't be matched with a calculated one. 1 hadn't finished, and couldn't turn the verdict. That missed our marks, which were a median of 2.5%, nine in ten within 6%, four signs in five, and differences to 50%."], "members": [{"member": "Ge(OH)₃", "note": "Here it's the mean O–H stretch of hydrogen-bonded OH on Ge.", "r²SCAN+rVV10": 3281.0, "rev-vdW-DF2": 3117.0, "PBEsol": 2961.0}, {"member": "Si(OH)₃", "note": "Here it's the mean O–H stretch of hydrogen-bonded OH on Si.", "r²SCAN+rVV10": 3368.0, "rev-vdW-DF2": 3220.0, "PBEsol": 3026.0}, {"member": "Ta(OH)₄", "note": "Here it's the mean O–H stretch of hydrogen-bonded OH on Ta. Its own record lists a doubt.", "r²SCAN+rVV10": 3438.0, "rev-vdW-DF2": 3297.0, "PBEsol": 3164.0}], "agreement": {"margin": 10.0, "all methods": {"on_each_member's_sign": {"agree": 3, "disagree": 0}, "on_each_pair's_order": {"agree": 3, "disagree": 0}}, "rev-vdW-DF2 against r²SCAN+rVV10": {"on_each_member's_sign": {"agree": 3, "disagree": 0}, "on_each_pair's_order": {"agree": 3, "disagree": 0}, "mean_difference": -151.0, "mean_absolute_difference_as_percent_of_the_mean_size": 4.5, "mean_absolute_difference_in_changes_between_members_as_percent_of_their_mean_size": 14.6}, "PBEsol against r²SCAN+rVV10": {"on_each_member's_sign": {"agree": 3, "disagree": 0}, "on_each_pair's_order": {"agree": 3, "disagree": 0}, "mean_difference": -312.0, "mean_absolute_difference_as_percent_of_the_mean_size": 9.3, "mean_absolute_difference_in_changes_between_members_as_percent_of_their_mean_size": 43.3}}}, {"quantity": "the harmonic wavenumber of the highest heavy-atom stretch of OH on A, after the step, in cm⁻¹", "methods_and_checks": ["Plane-wave PAW DFT on slabs in VASP 6.6.1, with each method's force constants at its own minimum, for the atoms around the named group alone. In the quantity's name, M stands for an added group's central atom, A for one of the face's own atoms other than C, N, O or a chalcogen, and Hal for a halogen. A mean is over r²SCAN+rVV10's modes of that motion, by our code's assignment, whatever their phase or intensity, so neither it nor a highest mode need be where a member's band peaks. The other methods' modes are matched to those. Anharmonicity, which these values lack, lowers a stretch of H by about 4%, or more if it's hydrogen-bonded. Against 27 measured bands of groups on oxides and nitrides, mostly as powders or films, r²SCAN+rVV10's wavenumbers (with anharmonicity for stretches of H, and otherwise harmonic) are a median 1.5% off, or 27 cm⁻¹, with 11 too high. 25 are within 6%, and the worst is 9% off. Of 24 differences of 20 cm⁻¹ or more between like bands, 19 have the right sign, and their median error is 60%. 2 more measured bands couldn't be matched with a calculated one. 1 hadn't finished, and couldn't turn the verdict. That missed our marks, which were a median of 2.5%, nine in ten within 6%, four signs in five, and differences to 50%."], "members": [{"member": "Ge(OH)₃", "note": "Here it's the highest heavy-atom stretch of OH on Si.", "r²SCAN+rVV10": 985.0, "rev-vdW-DF2": 954.0, "PBEsol": 973.0}, {"member": "Hf(OH)₃", "note": "Here it's the highest heavy-atom stretch of OH on Si. Its own record lists a doubt.", "r²SCAN+rVV10": 997.0, "rev-vdW-DF2": 982.0, "PBEsol": 996.0}, {"member": "La(OH)₂", "note": "Here it's the highest heavy-atom stretch of OH on Si. Its own record lists a doubt.", "r²SCAN+rVV10": 979.0, "rev-vdW-DF2": 946.0}, {"member": "Mg(OH)", "note": "Here it's the highest heavy-atom stretch of OH on Si. Its own record lists a doubt.", "r²SCAN+rVV10": 985.0, "rev-vdW-DF2": 962.0, "PBEsol": 973.0}, {"member": "Zn(OH)", "note": "Here it's the highest heavy-atom stretch of OH on Si. Its own record lists a doubt.", "r²SCAN+rVV10": 987.0, "rev-vdW-DF2": 964.0, "PBEsol": 976.0}], "agreement": {"margin": 10.0, "all methods": {"on_each_member's_sign": {"agree": 5, "disagree": 0}, "on_each_pair's_order": {"agree": 3, "disagree": 0, "too_close_to_tell": 7}}, "rev-vdW-DF2 against r²SCAN+rVV10": {"on_each_member's_sign": {"agree": 5, "disagree": 0}, "on_each_pair's_order": {"agree": 3, "disagree": 0, "too_close_to_tell": 7}, "mean_difference": -25.0, "mean_absolute_difference_as_percent_of_the_mean_size": 2.5, "mean_absolute_difference_in_changes_between_members_as_percent_of_their_mean_size": null}, "PBEsol against r²SCAN+rVV10": {"on_each_member's_sign": {"agree": 4, "disagree": 0}, "on_each_pair's_order": {"agree": 2, "disagree": 0, "too_close_to_tell": 4}, "mean_difference": -9.0, "mean_absolute_difference_as_percent_of_the_mean_size": 0.9, "mean_absolute_difference_in_changes_between_members_as_percent_of_their_mean_size": null}}}]}